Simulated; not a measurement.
{"formula": "Sr2Pt2Ga", "space_group": "C2/c", "property": "relaxed structure and formation energy", "method": {"name": "r²SCAN", "program": "our DFT code", "known_error": "On alloys and other crystals with few anions or none in our tests, it missed measured formation enthalpies by 0.05 eV per atom and volumes by 1.5% on average. Its competing phases and elements may have used one too. Put on one zero, their energies agreed within 0.13 meV per atom in nine of ten, but about one magnetic run in fifty ended in another state."}, "notes": ["A learned potential took the relaxation's first steps, and DFT finished it. No distortion of lower symmetry was looked for, except any that an order of spins or orbitals brings, so the crystal may be unstable against one.", "The values with spin–orbit coupling rest on a further run, with no atom moved. All the others leave it out. In our tests on six compounds, our DFT code and VASP differed by 0.01 eV per atom on average in the coupling's effect on the formation energy.", "The hull is built from a list of measured and predicted phases of these elements, in the same method. Most of those were relaxed by a learned potential and then loosely by DFT, which in a few left the potential's cell as it was.", "In our tests the cohesive energies of 22 transition metals missed by 0.4 eV per atom on average, and a compound carries its elements' errors in proportion.", "The states at the Fermi level are averaged over about 0.1 eV.", "The formation energy is relative to fcc Sr (ferromagnetic in r²SCAN, unlike the real metal; the moments lower that metal by about 8 meV per Sr atom), fcc Pt and α-Ga.", "Our list of phases has no other structure of this formula, so none was compared."], "values": {"formation_energy_eV_per_atom": -0.946, "energy_above_hull_meV_per_atom": 0, "cohesive_energy_eV_per_atom": 4.5, "band_gap_eV": 0.0, "states_at_fermi_level_per_eV_per_atom": 0.24, "unenhanced_sommerfeld_coefficient_mJ_per_K2_per_mol_of_atoms": 0.57, "density_g_per_cm3": 8.98, "volume_Å3_per_atom": 23.48, "magnetic_order": "none", "formation_energy_with_spin_orbit_eV_per_atom": -0.915, "band_gap_with_spin_orbit_eV": 0.0, "states_at_fermi_level_with_spin_orbit_per_eV_per_atom": 0.21, "dimensions_of_bonding": 3, "is_polar": false, "nearest_neighbours_Å": {"Pt–Ga": 2.57, "Sr–Pt": 3.14}, "neighbours": {"Sr": "6 Pt at 3.14 to 3.21 Å, 4 Ga at 3.42 to 3.61 Å and 5 Sr (1 at 3.68, 1 at 3.69 and 3 at 3.78 Å)", "Pt": "2 Ga at 2.57 and 2.62 Å, 2 Pt at 2.82 and 3.02 Å and 6 Sr at 3.14 to 3.21 Å", "Ga": "4 Pt (2 at 2.57 and 2 at 2.62 Å) and 8 Sr at 3.42 to 3.61 Å [icosahedron]"}, "lowest_mixture_of_other_formulas": [{"formula": "Sr3Pt3Ga2", "space_group": "Pnma", "share_of_atoms": 0.8, "formation_energy_eV_per_atom": -0.936, "structure_is_from": "Alexandria"}, {"formula": "SrPt", "space_group": "P6_3/mmc", "share_of_atoms": 0.2, "formation_energy_eV_per_atom": -0.902, "structure_is_by_analogy": true}], "energy_above_that_mixture_meV_per_atom": -17}, "structure": {"cell": {"a": 10.024, "b": 5.977, "c": 8.005, "beta": 101.7}, "sites": [["Sr", "8f", 0.1497, 0.1331, 0.1482], ["Pt", "8f", 0.129, 0.3681, 0.5032], ["Ga", "4e", 0, 0.6137, 0.25]], "relaxed_in": "r²SCAN", "before_relaxation": {"source": "a calculated one, made by putting other elements into a structure from the Materials Project or the Crystallography Open Database and relaxing it with the learned potential PET-OMat", "space_group": "C2/c", "cell": {"a": 10.051, "b": 6.019, "c": 8.148, "beta": 101.75}, "sites": [["Sr", "8f", 0.15, 0.1327, 0.1487], ["Pt", "8f", 0.1297, 0.3674, 0.5028], ["Ga", "4e", 0, 0.611, 0.25]]}}, "notes_on_the_results": {"notes": ["The relaxed crystal is itself among the listed phases, one built by analogy with a form of Sr₂Pt₂In.", "No lower state came from starting with parallel spins.", "It has no gap, as the valence and conduction bands overlap, by at least 0.60 eV.", "With spin–orbit coupling it has no gap, as the valence and conduction bands overlap by at least 0.46 eV. Without it there is none, as they overlap by at least 0.60 eV. The two overlaps come from different k-points, so a change in them needn't all be the coupling's."]}, "run_times": {"relaxation_and_ground_state": ["The learned potential PET-MAD, first guess at the structure, which DFT may not use (10 atoms): 12 s on 4 vCPUs (AMD EPYC).", "Our DFT code, r²SCAN single point, 2 runs (10 atoms): 14 s (48 k-points, spin-polarised) and 16 s (144 k-points, light settings) on 4 vCPUs (AMD EPYC).", "Our DFT code, r²SCAN single point, 3 runs (10 atoms): from 9 s (144 k-points, spin-polarised, light settings) to 14 s (405 k-points) on 16 vCPUs (AMD EPYC), summing to 36 s.", "Our DFT code, r²SCAN relaxation (10 atoms, 192 k-points, 5 steps): 17 s on 16 vCPUs (AMD EPYC).", "Our DFT code, r²SCAN single point with band energies, 3 runs (10 atoms, 196 k-points): from 10 s (bands at 30 k-points) to 17 s (bands at 268 k-points) on 16 vCPUs (AMD EPYC), summing to 38 s.", "Our DFT code, r²SCAN single point with density of states (10 atoms, 90 k-points, 720-point k-mesh for the density of states): 15 s on 16 vCPUs (AMD EPYC).", "Our DFT code, r²SCAN+SOC single point with density of states (10 atoms, 90 k-points, 720-point k-mesh for the density of states): 46 s on 16 vCPUs (AMD EPYC).", "Our DFT code, r²SCAN+SOC single point with band energies (10 atoms, 90 k-points, bands at 13 k-points): 16 s on 16 vCPUs (AMD EPYC).", "Together these used 48 vCPU-minutes."]}}